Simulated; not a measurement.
{"property": "binding of a point defect to a dislocation", "host": "SiC", "host_structure": "zinc-blende", "dislocation": "perfect screw dislocation", "burgers_vector": "1/2⟨110⟩, 3.08 Å long", "line": "⟨110⟩", "form": "glide set, reconstructed with a double period, which in r²SCAN lies 0.05 eV/Å above the lowest form found", "defect": "Be in place of Si", "series": ["Substitutes for Si, and its vacancy, at the perfect screw dislocation (glide set) in 3C-SiC, by defect", "Be in place of Si at the dislocations of 3C-SiC, by dislocation"], "definition": "The defect's energy in the perfect crystal less that at its best place found at the core, each over the same cell without it, so that a positive value means attraction. The defect is defined by the atoms added and removed, and may take any shape. The main value has the Fermi level at the middle of each method's own gap, and on each side the charge that HSE06 makes stable there, among those found. The cores' own bands keep their filling.", "cell": "A periodic cell of 576 atoms, 12.3 Å long along the line, has two straight dislocations of opposite sign. Each lies 15 Å from the nearest other, and the cell was strained to cancel its mean stress, except along the line. They were begun undissociated, and the cell is too small for widely split partials. One dislocation takes the defect.", "method": "Plane-wave PAW DFT in our DFT code, at 0 K, with no vibrations or spin–orbit coupling. Every run has a cutoff of 330 eV (the middle of its fade, and below the program's default for many elements) and Gaussian smearing of 0.01 eV. r²SCAN relaxed the structures, at its own lattice. The values in HSE06 and a dielectric-dependent r²SCAN hybrid (15.3% exact exchange, which is 1/ε∞ in r²SCAN) are single points on those. Each supercell's energy follows our DFT code's search for lower electronic states, magnetic ones included. The reference is a perfect supercell of 576 atoms with the same length along the line. Forces are under 0.02 eV/Å, at the k-point (¼, ¼, ¼). Charged cells have Kumagai and Oba's correction, with r²SCAN's static permittivity (a mean of 9.8), and the two cells are aligned by the potential at the atoms farthest from the cores. A charge counts only where our own test finds its carriers bound to the defect, and not spread through the cell or along a core. A carrier that only a hybrid's own relaxation would trap is missed.", "search": "At the core the learned potential PET-MAD made 62 relaxations, from unlike sites and from random leaps. At each charge of the main search another learned potential relaxed 40 starts. DFT relaxed 24 structures: the lowest of those and some sites picked for their strain or bonding, and at other charges its own lowest and some with a bond opened. The perfect crystal was searched likewise, with 5 in DFT.", "known_errors": "This kind of calculation missed its small check against measurements. In Si, r²SCAN binds neutral O 44% and neutral B 90% more strongly than measured, and neutral Au 53% more weakly, though measurements average over sites. A weaker check of sites, mostly against images of nitride alloys, passed with 9 of 10: in eight cases in GaN, AlN and diamond (four from one experiment) r²SCAN puts the solute on the observed side of the core, as its size alone would, and in GaN it picks the dislocation that gathers more Al, but not the one that gathers more Mg. Binding energies in other hosts, and the charge levels, are unchecked. In 15 repeats, a cell with 1.8 times the atoms changed r²SCAN's binding by 0.025 eV (3%) on average, and by up to 0.08 eV (20%) for a charged dopant in GaAs. In 5, a longer line changed it by 0.016 eV (1%) on average. In 29 random cases, two searches from different seeds, one twice as wide and neither with exchanges of atoms, gave main values within 0.05 eV in 25. For a vacancy and an interstitial in SiC they differed by 0.6 and 0.7 eV (19 and 66%). In 6 cases the energy at some charge differed by over 0.1 eV, so the other charges and the levels are less sure. On 67 bindings in 14 semiconductors, r²SCAN in VASP differed by 0.024 eV (2%) on average, and at most by 0.18 eV (43%), for Cu in InP. That leaves out five in which VASP ended in another spin state, and those in which it gave no value. In 58 tests of r²SCAN, PBEsol and RPBE on small cells, these settings gave forces within 0.5% of those at 600 eV with the default cores.", "charge": {"at_the_core": 0, "in_the_perfect_crystal": -1}, "binding_energy_eV": {"r²SCAN": 1.98, "HSE06": 2.28, "dielectric-dependent r²SCAN hybrid": 2.15}, "agreement": "All find attraction. They span 0.30 eV, or 14% of their mean size.", "by_charge": {"+2": {"r²SCAN at the core": "3 C at 1.74–1.79 Å, 0.0 μB, but not stable while the clean core is neutral, so the core itself may hold these carriers", "r²SCAN in the perfect crystal": "not calculated"}, "+1": {"r²SCAN at the core": "3 C at 1.73–1.85 Å, 1.0 μB, but not stable while the clean core is neutral, so the core itself may hold these carriers", "r²SCAN in the perfect crystal": "not calculated"}, "0": {"r²SCAN at the core": "3 C at 1.74–1.80 Å, 0.0 μB", "r²SCAN in the perfect crystal": "3 C at 1.82 Å, 0.0 μB", "binding_eV": {"r²SCAN": 2.66, "HSE06": 3.14}}, "−1": {"r²SCAN at the core": "3 C at 1.75–1.80 Å, 1.0 μB", "r²SCAN in the perfect crystal": "4 C at 1.83–2.27 Å, 1.0 μB", "binding_eV": {"r²SCAN": 1.32, "HSE06": 1.4}}, "−2": {"r²SCAN at the core": "4 C at 1.88–2.07 Å, 0.0 μB, but not stable while the clean core is neutral, so the core itself may hold these carriers", "r²SCAN in the perfect crystal": "4 C at 1.90 Å, 0.0 μB"}}, "charge_levels": {"about": "Transitions between the charges that count, in eV above the perfect crystal's valence edge, so with no shallow, hydrogen-like ones. HSE06 has only the charges that r²SCAN makes stable, or nearly so, in or near its gap, at the core or in the crystal. The core's are given only within the window in which the clean core stays neutral, as judged by the clean array's bands and by opening a bond to trap two carriers.", "r²SCAN": {"crystal's_gap": 1.72, "in_the_perfect_crystal": {"0/−1": 0.18, "−1/−2": 0.92}, "window": [0.28, 1.72], "at_the_core": {"0/−1": 1.52}, "binding_eV_with_the_Fermi_level_at_the_window's_ends": [2.56, 0.52]}, "HSE06": {"crystal's_gap": 2.23, "in_the_perfect_crystal": {"0/−1": 0.25, "−1/−2": 1.24}, "window": [0.49, 2.23], "at_the_core": {"0/−1": 1.98}, "binding_eV_with_the_Fermi_level_at_the_window's_ends": [2.9, 0.41]}}, "by_place": {"about": "r²SCAN's binding at each unlike place that it relaxed, with the charge 0 there and in the perfect crystal. It leaves out 1 where the defect didn't hold that charge or the other dislocation changed, which may be lower.", "columns": ["x from the core's middle (Å)", "y", "the clean site's volume (% over the crystal's)", "nearest atoms", "binding (eV)"], "rows": [[-0.9, 0.6, 18.1, "3 C at 1.74–1.80 Å", 2.66], [-0.9, 0.6, 17.9, "3 C at 1.74–1.79 Å", 2.66], [-1.0, 0.7, 18.1, "3 C at 1.69–1.78 Å", 2.12], [2.4, 0.6, 9.0, "3 C at 1.73–1.96 Å", 1.94], [0.3, -2.5, 9.2, "3 C at 1.73–1.95 Å", 1.9], [-3.5, 0.3, -2.3, "4 C at 1.75–2.17 Å", 0.81], [2.1, 0.4, 9.0, "4 C at 1.74–2.09 Å", 0.65]]}, "structures_in_r²SCAN": {"about": "Of the main states. Atoms are given in Å from the guest, with z along the line, and at the core y normal to {111}. The crystal's nearest neighbours are 1.89 Å apart. A Löwdin charge depends on its basis, and suits only a comparison of the two places.", "clean_core": {"period_ang": 6.16, "in_6.16_ang_of_line": {"rings_of_3_4_5_or_7_atoms": {"5": 4, "7": 8}, "atoms_without_their_four_usual_neighbours": {"C bonded to 1 C and 3 Si": 2, "Si bonded to 3 C and 1 Si": 2}}, "shortest_and_longest_bonds_ang": {"Si–C": [1.82, 2.04], "C–C": [1.68, 1.68], "Si–Si": [2.52, 2.52]}, "least_and_greatest_bond_angle_deg": [89, 128]}, "at_the_core": {"ang_from_the_core's_middle": 1.1, "clean_site's_Voronoi_volume_percent_over_the_crystal's": 18.1, "clean_site's_neighbours": {"C": 3, "Si": 1}, "electron's_potential_energy_at_the_clean_site_over_the_far_atoms'_eV": 0.23, "nearest_atoms": "3 C at 1.74–1.80 Å", "ang_off_its_site": 0.47, "host_atoms_that_moved_over_0.3_bonds": 0, "Lowdin_charge_e": 1.48, "moment_added_to_the_cell_muB": 0.0, "atoms": ["Be 0.00 0.00 0.00", "C 1.34 -0.96 0.54", "C -1.59 -0.76 0.17", "C 0.16 1.71 -0.52", "Si -0.75 2.32 1.09", "C 1.38 -0.99 2.22", "Si -2.46 -0.12 -1.39", "Si -2.50 -0.14 1.61", "Si 1.27 -2.71 -0.32", "Si 3.00 -0.24 0.20", "Si -1.48 -2.61 0.53", "Si 1.93 2.27 -0.85", "C 0.14 1.73 2.63", "Si -0.76 2.38 -1.94", "Si 0.08 -0.09 3.18", "C -2.54 1.75 1.36", "C -1.55 -0.77 -2.89", "C 2.90 1.65 0.57"]}, "in_the_perfect_crystal": {"nearest_atoms": "4 C at 1.83–2.27 Å", "ang_off_its_site": 0.23, "host_atoms_that_moved_over_0.3_bonds": 0, "Lowdin_charge_e": 1.49, "moment_added_to_the_cell_muB": 1.0, "guest's_Hirshfeld_moment_muB": 0.05, "charge_correction_eV": 0.09, "atoms": ["Be 0.00 0.00 0.00", "C 0.11 1.81 0.19", "C -1.67 -0.71 0.19", "C 1.00 -0.71 -1.35", "C 1.07 -0.76 1.85", "Si -2.54 -0.09 -1.33", "Si -0.77 2.42 -1.33", "Si 0.12 -0.08 -2.86", "Si -2.54 -0.08 1.70", "Si 1.85 2.42 0.18", "Si -1.66 -2.55 0.18", "Si -0.77 2.42 1.70", "Si 0.99 -2.56 -1.35", "Si 2.74 -0.08 -1.35", "Si 2.78 -0.06 1.71", "Si 0.99 -2.60 1.71", "Si 0.09 -0.06 3.27"]}}, "run_times": ["r²SCAN relaxation of the host alone in the dipole's cell, with a search for lower electronic states, in our DFT code (576 atoms): 334 s on 16 vCPUs (AMD EPYC).", "a search of a defect's sites and shapes, with the learned potential PET-MAD, 2 runs (576 atoms): 193 to 349 s each on 16 vCPUs (AMD EPYC).", "r²SCAN relaxation of the defect in the dipole's cell, with a search for lower electronic states, in our DFT code, 24 runs (576 atoms): 18 to 63 s each on one H100.", "relaxations with a learned potential, and not DFT, 9 runs (576 atoms): 5 to 11 s each on one shared H100.", "r²SCAN relaxation of the host after the guest has left, in the dipole's cell, with a search for lower electronic states, in our DFT code (576 atoms): 20 s on one H100.", "HSE06 single point of the defect in the dipole's cell, with a search for lower electronic states, in our DFT code, 5 runs (576 atoms): 30 to 31 s each on one H100.", "HSE06 single point of the host alone in the dipole's cell, with a search for lower electronic states, in our DFT code (576 atoms): 31 s on one H100.", "r²SCAN relaxation of carriers that the clean core traps, in the dipole's cell, with a search for lower electronic states, in our DFT code, 4 runs (576 atoms): 308 to 1,838 s each on 16 vCPUs (AMD EPYC).", "HSE06 single point of carriers that the clean core traps, in the dipole's cell, with a search for lower electronic states, in our DFT code (576 atoms): 28 s on one H200.", "HSE06 single point of carriers that the clean core traps, in the dipole's cell, with a search for lower electronic states, in our DFT code (576 atoms): 31 s on one H100.", "dielectric-dependent r²SCAN hybrid single point of the defect in the dipole's cell, with a search for lower electronic states, in our DFT code (576 atoms): 40 s on one H100.", "dielectric-dependent r²SCAN hybrid single point of the host alone in the dipole's cell, with a search for lower electronic states, in our DFT code (576 atoms): 40 s on one H200.", "r²SCAN relaxation of the host alone in the perfect supercell, with a search for lower electronic states, in our DFT code (576 atoms): 245 s on 16 vCPUs (AMD EPYC).", "r²SCAN relaxation of the defect in the perfect supercell, with a search for lower electronic states, in our DFT code, 5 runs (576 atoms): 19 to 60 s each on one H100.", "HSE06 single point of the defect in the perfect supercell, with a search for lower electronic states, in our DFT code, 3 runs (576 atoms): 29 to 105 s each on one H100.", "HSE06 single point of the host alone in the perfect supercell, with a search for lower electronic states, in our DFT code (576 atoms): 29 s on one H200.", "dielectric-dependent r²SCAN hybrid single point of the defect in the perfect supercell, with a search for lower electronic states, in our DFT code (576 atoms): 38 s on one H100.", "dielectric-dependent r²SCAN hybrid single point of the host alone in the perfect supercell, with a search for lower electronic states, in our DFT code (576 atoms): 36 s on one H200."]}